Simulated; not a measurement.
{"guest": "W", "face": "tetragonal MoSi₂(110)", "about": "W in place of Mo, from the face inwards. That bears on whether it gathers at the face of a growing film of MoSi2, or is buried in it. The face was cut from the crystal with a = 3.22, c = 7.87 Å, with Mo and Si outermost.", "method": "Plane-wave PAW DFT in VASP 6.6.1, with its usual datasets at 450 eV. rev-vdW-DF2 made the structures, from the proposals of the learned potential PET-MAD. RPBE, BEEF-vdW and r²SCAN+rVV10 are single points on those, with all lengths scaled to each one's own lattice. The face is an ideal one, in a small cell with no other defect, and energies are electronic unless they say otherwise. The slab is Mo18Si36, 11.4 Å thick with its lowest 18 atoms held, in a cell of 0.54 nm² by 24.9 Å. Its k-mesh is 3×3 for structures and 5×5 for energies, which are extrapolated from a Gaussian smearing of 0.2 eV, and have a dipole correction. The slab's runs have no spin, and each state was tested for a magnet from one start in rev-vdW-DF2. Against rev-vdW-DF2's, lengths are +0.5% in RPBE, +0.0% in BEEF-vdW, -0.5% in r²SCAN+rVV10. The guest is counted from solid W, and the atom that it replaces from solid Mo, which needn't be in equilibrium with this compound.", "search": "One Mo atom was replaced in each of 3 of its planes. At each site, PET-MAD relaxed 32 starts up to 1.5 Å off the site, and DFT the lowest one or two that stayed within 2.4 Å of it and left the other atoms on theirs. Any structure in which whole planes of the film had slid was set aside, even if lower, since these values are for the unfaulted film. The guest may be lower between the atoms, on top of the face, or where a neighbour has filled the site, none of which is sought here, and nor is any barrier.", "known_errors": ["Our check against measurements, mostly quoted ones, had only lone atoms in pure metals, with no halogen and only two on a lattice site. It added the interstitials' zero-point energies. For the deepest H's energy against the enthalpy of solution in the bulk, in 14 cases (H), rev-vdW-DF2 was off by a mean 0.11 eV (24% of their mean size), and by 21% in the changes between them, which met our mark. The first figure is 42% in RPBE, 52% in BEEF-vdW and 23% in r²SCAN+rVV10. For the face's state against the deepest, beside the enthalpy of segregation, in 15 cases (C, S, Si and H), rev-vdW-DF2 was off by a mean 0.29 eV (23% of their mean size), and by 56% in the changes between them, which missed our mark. The first figure is 25% in RPBE, 25% in BEEF-vdW and 30% in r²SCAN+rVV10. Those on a lattice site were off by 0.70 eV (50%) and 0.75 eV (79%), against measurements that we had marked beforehand as weak.", "In random samples, the differences between a case's states and tops moved by a mean 0.01 eV (1% of their mean size) and at most 0.10 eV, in 174 cases, with two more k-points each way in rev-vdW-DF2. Lone atoms' formation energies then moved by a mean 0.01 eV (1% of their mean size) and at most 0.14 eV, in 171 cases. The Bader charges' grid wasn't tested.", "Our DFT code, a second code with its own datasets, differed on the energies between states and tops by a mean 0.02 eV (1% of their mean size) and at most 0.14 eV, in 122 cases, and in r²SCAN+rVV10 by a mean 0.02 eV (1% of their mean size) and at most 0.15 eV, in 122 cases. It didn't repeat the formation energies.", "On lattice sites, a larger slab moved those differences in rev-vdW-DF2 by a mean 0.11 eV (13% of their mean size) and at most 0.53 eV, in 18 cases, and the formation energies by a mean 0.09 eV (5% of their mean size) and at most 0.59 eV, in 20 cases.", "Between the atoms, a larger slab moved those differences in rev-vdW-DF2 by a mean 0.08 eV (4% of their mean size) and at most 0.37 eV, in 9 cases, and the formation energies by a mean 0.05 eV (4% of their mean size) and at most 0.20 eV, in 9 cases.", "With three times the starts, on the same potential, 1 of 119 states and 1 of 15 tops were new or over 0.05 eV lower."], "sites": [{"site_under_the_outermost_atoms_Å": 0.1, "the_guest_lies": "in the site", "formation_energy_eV": {"rev-vdW-DF2": 0.62, "RPBE": 0.64, "BEEF-vdW": 0.66, "r²SCAN+rVV10": 0.67, "range": "0.05 eV, 8% of their mean size", "signs": "agree"}, "energy_over_that_at_4.6_Å_eV": {"rev-vdW-DF2": 0.19, "RPBE": 0.19, "BEEF-vdW": 0.21, "r²SCAN+rVV10": 0.21, "range": "0.02 eV, 10% of their mean size", "signs": "agree"}, "in_rev-vdW-DF2": {"move_off_the_site_Å": 0.01, "height_over_the_clean_face's_outermost_atoms_Å": -0.11, "nearest_neighbours_Å": {"Si": [2.51, 2.51, 2.6, 2.6, 2.6, 2.6, 2.66, 2.66]}, "bader_charge_e": 0.0, "largest_move_of_a_film_atom_Å": 0.02, "it_and_its_neighbours_Å": "W 0.00 0.00 -0.11; Si 0.65 -1.12 -2.27; Si -0.65 1.12 -2.27; Si -2.60 -0.03 0.01; Si 1.33 2.23 0.01; Si -1.33 -2.23 0.01; Si 2.60 0.03 0.01; Si 1.33 -2.30 0.00; Si -1.33 2.30 0.00"}}, {"site_under_the_outermost_atoms_Å": 2.3, "the_guest_lies": "in the site", "formation_energy_eV": {"rev-vdW-DF2": 0.46, "RPBE": 0.47, "BEEF-vdW": 0.47, "r²SCAN+rVV10": 0.48, "range": "0.02 eV, 4% of their mean size", "signs": "agree"}, "energy_over_that_at_4.6_Å_eV": {"rev-vdW-DF2": 0.02, "RPBE": 0.02, "BEEF-vdW": 0.02, "r²SCAN+rVV10": 0.02, "range": "0.00 eV, of values near zero", "signs": "too near zero to tell"}, "in_rev-vdW-DF2": {"move_off_the_site_Å": 0.01, "height_over_the_clean_face's_outermost_atoms_Å": -2.3, "nearest_neighbours_Å": {"Si": [2.6, 2.6, 2.62, 2.62, 2.62, 2.62, 2.64, 2.64, 2.64, 2.64], "Mo": [3.17, 3.17]}, "bader_charge_e": 0.07, "largest_move_of_a_film_atom_Å": 0.02, "it_and_its_neighbours_Å": "W 0.00 0.00 -2.30; Si 0.65 -1.13 -4.55; Si -0.65 1.13 -4.55; Si 1.33 2.26 -2.25; Si -2.62 -0.02 -2.25; Si -1.33 -2.26 -2.25; Si 2.62 0.02 -2.25; Si 0.64 -1.10 0.02; Si -0.64 1.10 0.02; Si -1.32 2.29 -2.25; Si 1.32 -2.29 -2.25; Mo 1.97 1.14 -0.10; Mo -1.97 -1.14 -0.10"}}, {"site_under_the_outermost_atoms_Å": 4.6, "the_guest_lies": "in the site", "formation_energy_eV": {"rev-vdW-DF2": 0.44, "RPBE": 0.45, "BEEF-vdW": 0.45, "r²SCAN+rVV10": 0.46, "range": "0.02 eV, 4% of their mean size", "signs": "agree"}, "in_rev-vdW-DF2": {"move_off_the_site_Å": 0.01, "height_over_the_clean_face's_outermost_atoms_Å": -4.55, "nearest_neighbours_Å": {"Si": [2.61, 2.61, 2.62, 2.62, 2.62, 2.62, 2.63, 2.63, 2.65, 2.65]}, "bader_charge_e": 0.06, "largest_move_of_a_film_atom_Å": 0.02, "it_and_its_neighbours_Å": "W 0.00 0.00 -4.55; Si -0.65 1.13 -6.82; Si 0.65 -1.13 -6.82; Si -1.32 -2.27 -4.54; Si -2.62 -0.01 -4.54; Si 2.62 0.01 -4.54; Si 1.32 2.27 -4.54; Si 1.31 -2.28 -4.54; Si -1.31 2.28 -4.54; Si 0.65 -1.12 -2.24; Si -0.65 1.12 -2.24"}}], "run_times": ["rev-vdW-DF2 single points on a crystal at several volumes in VASP, 3 runs (1 to 3 atoms): 353 to 444 s each on 16 vCPUs (AMD EPYC).", "RPBE single points on a crystal at several volumes in VASP, 3 runs (1 to 3 atoms): 21 to 72 s each on 16 vCPUs (AMD EPYC).", "BEEF-vdW single points on a crystal at several volumes in VASP, 3 runs (1 to 3 atoms): 228 to 454 s each on 16 vCPUs (AMD EPYC, Intel Xeon).", "r²SCAN+rVV10 single points on a crystal at several volumes in VASP, 3 runs (1 to 3 atoms): 94 to 568 s each on 16 vCPUs (AMD EPYC).", "a search with the learned potential PET-MAD, 4 runs (54 atoms): 28 to 50 s each on 16 vCPUs (AMD EPYC, Intel Xeon).", "rev-vdW-DF2 relaxation of a slab in VASP, with the learned potential PET-MAD choosing the steps, 5 runs (54 atoms): 353 to 521 s each on 16 vCPUs (AMD EPYC, Intel Xeon).", "rev-vdW-DF2 single point on a slab in VASP, with Bader's charges by critic2, 4 runs (54 atoms): 416 to 585 s each on 16 vCPUs (AMD EPYC).", "RPBE, BEEF-vdW and r²SCAN+rVV10 single points on a slab in VASP, 4 runs (54 atoms): 1,938 to 2,597 s each on 16 vCPUs (AMD EPYC, Intel Xeon).", "rev-vdW-DF2 test for spin in VASP, 4 runs (54 atoms): 1,165 to 5,185 s each on 16 vCPUs (AMD EPYC, Intel Xeon)."]}